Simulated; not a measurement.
{"material": "amorphous Al₆₃Ti₂₅La₁₂ oxide", "family": "amorphous high-κ oxides", "design": {"base": "Al", "second": "La", "second_percent": 12, "third": "Ti", "third_percent": 25, "fourth": null, "fourth_percent": 0, "nitrogen": 0}, "nominal_atomic_percent": {"Al": 24.0, "La": 4.57, "O": 61.9, "Ti": 9.52}, "method": "One cell of this glass, which learned potentials quenched from the melt and DFT then relaxed. One cell's values scatter about the glass's. Springs kept the hot anions from pairing. So fast a quench leaves more disorder than a real glass has, and the composition may really crystallise or unmix. VASP then calculated the cells in r²SCAN+rVV10 at one k-point, without spin. A cell counts as relaxed if no force is over 0.15 eV/Å. A learned potential proposes how the ions follow a strain or a field, and directions in which it slides are pinned. That can leave one cell's modulus a fifth too high. The moduli are Voigt's averages, an upper bound. Neighbours are counted within 1.32 times the cation's usual distance to its three nearest anions, and their means are over the cations. The mean bond length averages each kind of bond's median. The formation energy is from the elements' crystals and molecules, whose runs had their own cutoff and k-meshes, with no correction. The electrons' responses are plain r²SCAN's. The spectrum is of independent electrons on a finer mesh, with the empty bands raised by HSE06's shift. Tauc's line is fitted where α is 30,000 to 200,000 per cm, and no gap is given where it ends well below the cells' lowest transitions. The index is at 633 nm, from ε∞ in a finite field, with that spectrum's dispersion.", "check_against_measurements": {"summary": "Against measurements on dense films and bulk glasses of oxides and oxynitrides, this method's mean error, and its root-mean-square error in a change, were: density 1% low and 5% (45 cases); Young's modulus 18% low and 21% (29 cases); index 1% high and 3% (34 cases); dielectric constant κ 3% low and 37% (76 cases); Tauc gap 13% low and 23% (31 cases, and 1 with no value). Over amorphous materials of all sorts, they were 1% high and 2% for 50 bond lengths, and 1% high and 13% for 53 coordination numbers. No formation energy or thermal conductivity was compared.", "properties": {"density": {"bar": "met", "least_change_taken_as_resolved": "12%"}, "Young's modulus": {"bar": "missed, with an error in a change of 21% (23% among films), against a bar of 11% and 64% for predicting no change", "least_change_taken_as_resolved": "26%"}, "refractive index": {"bar": "missed, with an error in a change of 4.1% among films, against a bar of 3.5% and 19% for predicting no change", "least_change_taken_as_resolved": "7%"}, "dielectric constant κ": {"bar": "missed, with an error in a change of 37% (45% among films), against a bar of 15% and 90% for predicting no change", "least_change_taken_as_resolved": "57%"}, "Tauc gap": {"bar": "missed, with an error in a change of 23%, against a bar of 9% and 39% for predicting no change", "least_change_taken_as_resolved": "26%"}, "mean bond length": {"bar": "missed, with an error in a change of 2.7% among films, against a bar of 2% and 22% for predicting no change", "least_change_taken_as_resolved": "4%"}, "mean coordination number": {"bar": "missed, with an error in a change of 13% (15% among films), against a bar of 10% and 69% for predicting no change", "least_change_taken_as_resolved": "17%"}}}, "atoms_in_the_cell": {"Al": 24, "La": 4, "O": 62, "Ti": 10}, "density_g_per_cm3": 3.94, "youngs_modulus_gpa": 154.339, "mean_coordination": 5.263, "mean_bond_length_angstrom": 1.976, "formation_energy_ev_per_atom": -3.328, "bulk_modulus_gpa": 121.946, "shear_modulus_gpa": 59.865, "failures": [], "structure_from_the_learned_potential": {"cubic_cell_side_angstrom": 10.418, "positions_angstrom": {"Al": [[6.293, 3.631, 6.107], [2.763, 8.446, 0.394], [7.937, 10.147, 6.274], [1.459, 3.216, 10.413], [9.118, 4.859, 7.044], [2.993, 7.169, 6.397], [2.561, 7.757, 3.525], [10.222, 8.912, 1.306], [0.386, 6.796, 7.383], [0.183, 6.206, 10.053], [8.301, 7.233, 5.084], [7.534, 0.067, 0.249], [2.19, 0.657, 1.494], [8.258, 9.58, 3.41], [9.39, 9.085, 8.872], [8.658, 6.601, 2.182], [2.047, 3.099, 3.127], [4.866, 0.829, 6.881], [9.163, 3.555, 0.328], [0.426, 9.167, 4.488], [9.689, 1.481, 8.491], [4.465, 5.294, 4.445], [3.641, 0.463, 9.8], [4.075, 4.178, 1.768]], "La": [[2.673, 3.775, 7.097], [5.561, 7.611, 1.599], [5.492, 0.984, 2.774], [5.895, 8.265, 8.342]], "O": [[7.519, 5.524, 1.373], [3.587, 4.147, 3.471], [4.128, 8.584, 6.406], [6.748, 3.216, 4.393], [3.068, 1.412, 2.972], [9.09, 8.888, 5.045], [2.696, 9.546, 9.03], [2.4, 1.59, 10.321], [0.852, 0.143, 5.644], [9.987, 3.991, 5.717], [4.932, 0.692, 8.696], [0.166, 10.321, 8.393], [4.595, 5.415, 0.643], [0.584, 2.367, 7.497], [4.199, 7.685, 9.977], [0.934, 4.511, 3.472], [2.977, 0.889, 6.905], [5.884, 2.254, 7.092], [0.103, 4.64, 0.455], [3.611, 6.198, 7.783], [5.693, 3.4, 1.877], [4.502, 0.682, 5.046], [8.864, 5.965, 3.847], [6.556, 9.042, 0.035], [6.572, 6.221, 9.236], [2.229, 9.455, 4.0], [3.513, 6.777, 4.679], [10.284, 5.274, 8.32], [7.907, 0.413, 2.063], [5.073, 9.058, 3.396], [7.74, 3.601, 9.741], [8.601, 3.152, 1.991], [7.105, 10.272, 4.551], [7.483, 4.536, 6.922], [3.134, 7.56, 1.945], [6.169, 10.04, 6.72], [9.411, 6.512, 6.272], [3.776, 10.126, 0.977], [9.34, 1.654, 4.218], [1.402, 9.484, 1.018], [1.51, 8.186, 6.877], [1.876, 6.832, 10.139], [0.848, 7.398, 4.065], [10.233, 7.591, 8.905], [8.921, 1.195, 6.717], [0.816, 1.768, 2.152], [5.858, 5.631, 3.421], [4.716, 4.445, 5.931], [9.138, 9.586, 0.126], [10.231, 2.339, 10.008], [1.552, 5.816, 6.216], [10.017, 9.724, 2.902], [9.965, 7.156, 1.155], [6.166, 1.322, 0.381], [2.478, 3.605, 1.416], [6.643, 7.6, 5.491], [8.206, 8.993, 7.643], [2.421, 4.289, 9.292], [5.261, 3.595, 9.328], [8.036, 1.036, 9.158], [7.809, 8.043, 2.709], [1.77, 2.437, 4.9]], "Ti": [[6.384, 4.828, 10.197], [2.662, 0.716, 4.794], [9.441, 1.574, 2.52], [5.504, 8.999, 5.148], [3.389, 5.969, 9.582], [1.754, 9.953, 7.542], [6.957, 4.207, 2.917], [10.357, 2.076, 5.804], [0.266, 5.535, 4.646], [6.325, 2.113, 9.152]]}}, "structure_relaxed_by_dft": {"cubic_cell_side_angstrom": 10.406, "positions_angstrom": {"Al": [[6.27, 3.621, 6.1], [2.761, 8.442, 0.398], [7.931, 10.129, 6.269], [1.466, 3.213, 10.398], [9.11, 4.849, 7.027], [2.979, 7.176, 6.387], [2.542, 7.744, 3.514], [10.213, 8.904, 1.317], [0.367, 6.805, 7.365], [0.194, 6.206, 10.038], [8.281, 7.233, 5.035], [7.523, 0.061, 0.255], [2.196, 0.655, 1.497], [8.251, 9.577, 3.419], [9.374, 9.078, 8.876], [8.658, 6.575, 2.182], [2.045, 3.099, 3.121], [4.853, 0.818, 6.871], [9.159, 3.555, 0.327], [0.427, 9.162, 4.496], [9.683, 1.486, 8.484], [4.456, 5.298, 4.438], [3.651, 0.454, 9.795], [4.071, 4.178, 1.764]], "La": [[2.642, 3.79, 7.082], [5.559, 7.598, 1.581], [5.505, 1.01, 2.785], [5.889, 8.243, 8.312]], "O": [[7.513, 5.512, 1.37], [3.582, 4.144, 3.47], [4.11, 8.593, 6.401], [6.73, 3.203, 4.39], [3.065, 1.404, 2.971], [9.08, 8.896, 5.056], [2.682, 9.537, 9.024], [2.408, 1.585, 10.306], [0.848, 0.156, 5.636], [9.988, 3.986, 5.705], [4.933, 0.657, 8.68], [0.16, 10.309, 8.391], [4.597, 5.41, 0.64], [0.585, 2.357, 7.49], [4.195, 7.681, 9.96], [0.941, 4.51, 3.457], [2.972, 0.888, 6.888], [5.85, 2.252, 7.091], [0.111, 4.639, 0.451], [3.607, 6.205, 7.764], [5.682, 3.39, 1.875], [4.503, 0.692, 5.042], [8.857, 5.923, 3.838], [6.565, 9.015, 0.026], [6.554, 6.202, 9.222], [2.232, 9.442, 3.997], [3.495, 6.773, 4.674], [10.269, 5.276, 8.303], [7.885, 0.399, 2.067], [5.1, 9.053, 3.376], [7.741, 3.591, 9.724], [8.588, 3.135, 1.983], [7.095, 10.27, 4.55], [7.481, 4.494, 6.913], [3.129, 7.538, 1.94], [6.164, 10.03, 6.705], [9.389, 6.503, 6.24], [3.77, 10.096, 0.976], [9.325, 1.637, 4.204], [1.399, 9.477, 1.027], [1.491, 8.191, 6.855], [1.882, 6.841, 10.117], [0.832, 7.398, 4.058], [10.219, 7.587, 8.896], [8.906, 1.197, 6.717], [0.821, 1.771, 2.157], [5.851, 5.619, 3.41], [4.709, 4.45, 5.924], [9.133, 9.58, 0.141], [10.227, 2.332, 10.005], [1.545, 5.823, 6.204], [10.006, 9.721, 2.907], [9.955, 7.15, 1.157], [6.144, 1.303, 0.383], [2.482, 3.594, 1.411], [6.632, 7.596, 5.492], [8.195, 8.988, 7.643], [2.421, 4.288, 9.28], [5.253, 3.566, 9.343], [8.031, 1.035, 9.162], [7.822, 8.003, 2.779], [1.76, 2.431, 4.884]], "Ti": [[6.379, 4.805, 10.182], [2.657, 0.72, 4.79], [9.438, 1.563, 2.503], [5.498, 8.999, 5.134], [3.395, 5.973, 9.563], [1.746, 9.954, 7.536], [6.948, 4.196, 2.914], [10.331, 2.072, 5.792], [0.266, 5.535, 4.631], [6.321, 2.091, 9.138]]}}, "run_times": ["melt and quench on the learned potential PET-MAD-S 1.6 (with VASP's single points, to correct its pressure), 6 runs (97 to 102 atoms): 4,311 to 9,323 s each on 4 vCPUs (AMD EPYC, Intel Xeon).", "r²SCAN+rVV10 relaxation in VASP, 6 runs (97 to 102 atoms): 348 to 1,354 s each on 16 vCPUs (AMD EPYC, Intel Xeon).", "r²SCAN response to a field in VASP, 4 runs (97 to 102 atoms): 957 to 2,316 s each on 16 vCPUs (AMD EPYC, Intel Xeon).", "r²SCAN+rVV10 force constants in VASP, 4 runs (97 to 102 atoms): 688 to 1,110 s each on 16 vCPUs (AMD EPYC, Intel Xeon).", "r²SCAN+rVV10 elastic constants in VASP, 6 runs (97 to 102 atoms): 838 to 1,608 s each on 16 vCPUs (AMD EPYC, Intel Xeon).", "HSE06 levels in VASP, 4 runs (97 to 102 atoms): 227 to 290 s each on 16 vCPUs (AMD EPYC, Intel Xeon).", "r²SCAN optical spectrum in VASP, 4 runs (97 to 102 atoms): 820 to 1,160 s each on 16 vCPUs (AMD EPYC, Intel Xeon)."]}